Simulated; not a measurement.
{"formula": "CuZnRhO4", "space_group": "Imma", "property": "magnetic moments under pressure", "method": {"name": "r²SCAN, from cells of slightly less and more volume with the shape and atoms relaxed, at 0 K", "program": "dft", "known_error": "In our tests of r²SCAN on three strongly magnetic metals, the net moment's fall with pressure was within 12% of the measured one in two of them, but three times too small in YFe₂, and in 29 crystals whose d ln m/d ln V was 1 or more, another meta-GGA found no magnetic order in half, and typically differed by a factor of two in the rest."}, "notes": ["The remaining notes are on the crystal's structure and ground state.", "r²SCAN binds monovalent Cu in oxides too weakly against divalent Cu and the metal, by about 0.1 eV for each Cu atom in our test against measurement. So it makes Cu₂O unstable against CuO and Cu, though the real one is stable.", "Without a U, r²SCAN can turn an insulating oxide or halide with moments into a metal.", "r²SCAN can give a metal moments that are too large, or that the real one lacks, and can choose the wrong order."], "caution": "The crystal's structure or ground state is in some doubt; see the notes after the results.", "structure": {"cell": {"a": 5.875, "b": 6.013, "c": 8.392}, "sites": [["Cu", "4c", 0.25, 0.25, 0.25], ["Zn", "4e", 0, 0.25, 0.6315], ["Rh", "4a", 0, 0, 0], ["O", "8h", 0, 0.0227, 0.2402], ["O", "8i", 0.2299, 0.25, 1.0096]], "relaxed_in": "r²SCAN", "starting_structure": "a calculated one from the Alexandria database"}, "values": {"log_moment_slope_with_log_volume": 0.05, "hydrostatic_bulk_modulus_GPa": 189}, "ground_state": {"method": "r²SCAN", "program": "dft", "energy_above_hull_meV_per_atom": 30, "magnetic_order": "ferromagnetic", "kind_of_order_is_decided_in_this_method": false}, "notes_on_the_results": {"notes": ["With 2% less and more volume (steps of 0.02 in ln V), and the shape and atoms relaxed, in the same magnetic order, the pressure changes by +3.96 and −3.58 GPa, which is a bulk modulus of 189 GPa. Each 1% of volume changes a by 0.35%, b by 0.28% and c by 0.37%.", "The integral of the spin density's size, which is 0.30 μB per atom, changes by −0.11% when squeezed and by +0.11% when stretched, so d ln m/d ln V is 0.05. The net moment doesn't change.", "The remaining notes are on the crystal's structure and ground state.", "The magnetic order is undecided, since the lowest states are too close to rank with confidence."]}, "run_times": {"this_property": ["r²SCAN relaxation in a fixed cell, 6 runs (14 atoms, 576 k-points, spin-polarised): from 23 s (1 step) to 43 s (4 steps) on 16 vCPUs (AMD EPYC), summing to 3.4 min."]}}